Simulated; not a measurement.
{"formula": "MnPd6Al5", "space_group": "Cmmm", "property": "orbital make-up of the electronic states", "method": {"name": "r²SCAN, with Löwdin's projections of the states", "program": "our DFT code", "known_error": "In our tests on 61 crystals, our DFT code and VASP agreed within 0.05 eV on a centre and 1 point on a share nine times in ten, but another choice of orbitals often changes a share by 10 to 60% of itself, and typically moves a centre by 0.1 eV, or by 0.3 for an early metal's d and 0.7 for a metal's p."}, "notes": ["Our DFT code projects the states on free atoms' orbitals, made orthogonal by Löwdin's method, and our own script averages over energy, so counts and shares are approximate.", "A shell's centre is the mean energy of the middle 80% of its filled states, over all its element's atoms, and its marks are the means around their 10% and 90% points. Its count includes its share of the bonds, so a formally empty shell has one too.", "Energies are from the Fermi level, and states are counted down to −12 eV, or −17 for Al 3p. A shell may have gaps between its marks, so its centre is a mean and needn't be a level. Weight in a distant band can pull a mark far out, and the centre too.", "Densities of states are of both spins, and are converged to about 5%, except beside narrow peaks and in dips. Those at the Fermi level are averaged over about 0.1 eV, so beside a steep edge they take in its tail.", "The rest of the states lies in shells that aren't named, such as most elements' outer s, or in no orbital, as between the atoms. Most metals' empty p shells aren't projected on, so their neighbours' counts and shares take in part of that weight.", "The remaining notes are on the crystal's structure and ground state.", "r²SCAN can give a metal moments that are too large, or that the real one lacks, and can choose the wrong order."], "values": {"filled_shells": {"Mn 3d": {"electrons_per_atom": 5.4, "centre_eV": -3.46, "lower_mark_eV": -5.3, "upper_mark_eV": -1.8}, "Pd 4d": {"electrons_per_atom": 9.4, "centre_eV": -4.0, "lower_mark_eV": -5.9, "upper_mark_eV": -2.2}, "Al 3p": {"electrons_per_atom": 2.2, "centre_eV": -4.15, "lower_mark_eV": -7.7, "upper_mark_eV": -0.6}}, "states_at_the_fermi_level_per_eV_per_atom": 0.32, "mean_states_per_eV_per_atom_in_ranges_from_the_fermi_level": {"−1.5 to 0 eV": 0.37, "−0.3 to 0 eV": 0.34, "0 to 0.3 eV": 0.31, "0 to 1.5 eV": 0.31}, "shares_at_the_fermi_level_percent": {"Al 3p": 42, "Pd 4d": 31, "Mn 3d": 7, "the rest": 21}, "states_at_the_fermi_level_per_eV_per_atom_of_its_element": {"Mn 3d": 0.25, "Pd 4d": 0.2, "Al 3p": 0.31}}, "structure": {"cell": {"a": 4.332, "b": 12.993, "c": 6.114}, "sites": [["Mn", "2a", 0, 0, 0], ["Pd", "4l", 0, 0.5, 0.2587], ["Pd", "8n", 0, 0.1708, 0.2526], ["Al", "2d", 0, 0, 0.5], ["Al", "4i", 0, 0.3362, 0], ["Al", "4j", 0, 0.3344, 0.5]], "relaxed_in": "r²SCAN", "starting_structure": "a calculated one from the Alexandria database"}, "ground_state": {"method": "r²SCAN", "program": "our DFT code", "energy_above_hull_meV_per_atom": 25, "magnetic_order": "antiferromagnetic"}, "notes_on_the_results": {"notes": ["Within 1.5 eV of the Fermi level the density of states, per eV and atom and averaged over about 0.1 eV, is highest (0.58) at −0.90 eV. It stays above half of that from −1.13 to +0.72 eV. Within 1.5 eV of the Fermi level it is lowest (0.18) at the lower end of that range."]}, "run_times": {"this_property": ["Our DFT code, r²SCAN single point with density of states (24 atoms, 9×9×9 k-mesh, 16×16×16 k-mesh for the density of states, spin-polarised): 8.3 min on 16 vCPUs (AMD EPYC)."]}}